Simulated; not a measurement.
{"reaction": "Ir(EtCp)(cod) + H2 → IrH(cod) + EtCpH", "what": "Exchange of EtCp in (1,5-cyclooctadiene)(ethylcyclopentadienyl)iridium with H2, in the gas", "ligands": {"EtCp": "ethylcyclopentadienyl", "cod": "1,5-cyclooctadiene"}, "about": "Each species is calculated as one uncharged molecule in vacuum, in its lowest form found, whatever its form in a real solid, liquid or vapour. Molecules are chosen to fill series, and some have never been made.", "series": ["Exchange of X in Ir(cod)X with H2, in the gas", "Exchange of EtCp in Ir(EtCp)(cod) with a co-reactant, in the gas"], "method": {"program": "The DFT code, in Gaussian basis sets, with all electrons and scalar relativity (X2C).", "structures": "Shapes, conformers and spins were searched with the learned potential OrbMol-v2. The lowest few of each spin were then relaxed in PBE0-D3(BJ), which also gave the harmonic vibrations. That used x2c-TZVPPall on C and H, and the energies' basis on other atoms.", "energies": "Single points on those structures, each with a search for lower electronic states, in x2c-TZVPPall (quadruple zeta from K on) with added diffuse functions, and with no counterpoise correction. Open shells are unrestricted, and so is a singlet where that lowers it. Each species has the spin that is lowest in ωB97M-V, which is the main method. ωB97M(2) is a double hybrid. Its second-order term can fail badly for a partly filled d shell, above all in the first row.", "CCSD(T)": "On restricted Hartree–Fock orbitals, in x2c-TZVPPall, plus MP2's change on going to x2c-QZVPPall with added diffuse functions. Hf to Hg instead have cc-pwCVTZ-PP and cc-pwCVQZ-PP, with core potentials. The valence is correlated, with any shells just under it, and the rest is frozen. It isn't extrapolated to a complete basis.", "thermal_terms": "An ideal gas at 1 bar, of rigid rotors with PBE0-D3(BJ)'s unscaled harmonic vibrations. The entropy of modes under about 100 cm⁻¹ is damped by Grimme's formula. Only one conformer counts, so entropies and free energies of floppy molecules are rough. All the methods share these terms, and the spin–orbit shift.", "charges_and_bond_orders": "Intrinsic charges and spin populations come from the DFT code's own form of intrinsic atomic orbitals, and bond orders are Wiberg–Mayer indices in similar orbitals.", "spin_orbit_coupling": "Its shift is that of self-consistent two-component PBE0, in a triple-zeta basis with spin–orbit core potentials on heavy atoms. A light degenerate radical has its first-order lowering instead, and a free F, Cl or Br atom has its hydride's shift plus that lowering (an atom's from the DFT code's built-in PBE atom)."}, "check_against_measurements": "This reaction counts as unchecked, as the check had too few cases like it. On 30 measured exchange enthalpies (nearly all the mean, per ligand, of replacing all of a centre's halides, methyls or hydrides with HF or water), ωB97M-V is off by a mean of 5 kJ/mol (11%), and passes the marks that were set beforehand.", "check_of_the_search": "Of 139 random reactions that were searched again, with 2.5 times the effort and other random starts, 0 of 263 species and 2 of 32 saddles came out over 4 kJ/mol lower. The largest fall in a barrier was 41 kJ/mol (13%). The reaction enthalpies moved by a mean of 0.1 kJ/mol (0.04%). That leaves out 1 whose repeat hadn't ended.", "products_less_reactants": {"enthalpy_at_298_K_kJ_per_mol": {"ωB97M-V": 247.5, "PBE0-D3(BJ)": 236.5, "r²SCAN-D4": 228.2, "ωB97M(2)": 272.8, "CCSD(T)": 247.5}, "agreement": "The 5 values agree on its sign. They span 45 kJ/mol, or 18% of ωB97M-V's.", "its_parts_kJ_per_mol": {"ωB97M-V electronic energy": 241.2, "spin–orbit shift": -2.5, "PBE0-D3(BJ) zero-point energy": 14.5, "heating to 298 K": -5.8}, "PBE0-D3(BJ)_entropy_at_298_K_J_per_mol_K": 86, "ωB97M-V_Gibbs_energy_at_1_bar_kJ_per_mol": {"298 K": 222, "500 K": 203, "700 K": 186}, "D3(BJ)_dispersion's_part_of_PBE0's_value_kJ_per_mol": 26.1}, "barrier": {"path": "One step, in the reactant's spin, in which one molecule of the co-reactant binds to the centre, and passes a hydrogen to the leaving ligand's donor atom. No other mechanism was searched, and one may be faster. Oxidative addition followed by reductive elimination, a common path on a centre with d electrons to spare, wasn't searched.", "no_result": "The learned potential OrbMol-v2 found a saddle point, but neither PBE0-D3(BJ) nor ωB97M-V gave one from it that joins these reactants and products. That doesn't show that there is none."}, "species": [{"species": "Ir(EtCp)(cod)", "name": "(1,5-cyclooctadiene)(ethylcyclopentadienyl)iridium", "formula": "C15H21Ir", "spin": "singlet", "spins_tried": ["singlet", "triplet"], "starts_relaxed": {"by the learned potential": 58, "by DFT, until clearly higher": 5}, "in_PBE0-D3(BJ)": {"bonds_to_the_centre": [{"ligand": "EtCp", "count": 1, "binds": "by 5 of its 5 possible donor atoms", "distances_Å": {"Ir–C": [2.2, 2.212, 2.224, 2.263, 2.285]}, "sum_of_those_bonds'_orders": 1.24, "ligand's_intrinsic_charge_e": -0.36}, {"ligand": "cod", "count": 1, "binds": "by 4 of its 4 possible donor atoms", "distances_Å": {"Ir–C": [2.094, 2.097, 2.103, 2.103]}, "sum_of_those_bonds'_orders": 2.27, "ligand's_intrinsic_charge_e": -0.47}], "angles_degrees": {"EtCp–Ir–cod": [179]}, "centre's_charge_e": {"intrinsic": 0.82, "Bader": 0.56}, "dipole_moment_D": 1.25, "highest_filled_level_eV": -5.56, "orbital_gap_eV": 5.35, "zero_point_energy_kJ_per_mol": 851.4, "entropy_at_298_K_J_per_mol_K": 506, "strongest_harmonic_infrared_bands_[cm⁻¹,km/mol]": [[3008, 136], [3058, 133], [3092, 44], [3113, 57], [3129, 115]], "atoms_Å": "Ir 0.000 0.000 0.000; C -1.621 -0.254 1.483; C -1.304 1.143 1.487; C -2.249 2.249 1.148; C -1.583 3.471 0.541; C 0.048 1.255 1.882; C 0.565 -0.060 2.125; C -0.488 -0.999 1.926; H -2.587 -0.664 1.229; H -2.789 2.538 2.057; H -3.005 1.859 0.462; H -1.036 3.197 -0.363; H -2.323 4.230 0.284; H -0.873 3.926 1.235; H 0.610 2.172 1.963; H 1.564 -0.288 2.462; H -0.440 -2.064 2.083; C 1.465 1.492 -2.206; C 0.154 1.095 -2.879; C -0.819 0.503 -1.871; C -0.924 -0.909 -1.645; C -0.060 -1.934 -2.341; C 1.423 -1.593 -2.221; C 1.698 -0.778 -0.967; C 1.736 0.654 -0.979; H 2.308 1.445 -2.908; H 1.398 2.534 -1.881; H -0.301 1.967 -3.353; H 0.329 0.378 -3.685; H -1.740 1.070 -1.751; H -1.914 -1.280 -1.391; H -0.361 -2.051 -3.391; H -0.245 -2.897 -1.860; H 2.014 -2.510 -2.193; H 1.771 -1.043 -3.098; H 2.359 -1.263 -0.254; H 2.428 1.119 -0.280"}}, {"species": "H2", "name": "hydrogen", "formula": "H2", "smiles": "[H][H]", "spin": "singlet"}, {"species": "IrH(cod)", "name": "(1,5-cyclooctadiene)hydridoiridium", "formula": "C8H13Ir", "spin": "singlet", "spins_tried": ["singlet", "triplet"], "starts_relaxed": {"by the learned potential": 46, "by DFT, until clearly higher": 3}, "in_PBE0-D3(BJ)": {"bonds_to_the_centre": [{"ligand": "H", "count": 1, "distances_Å": {"Ir–H": 1.63}, "bond_order": 0.69, "relaxed_force_constant_N_per_m": 239, "ligand's_intrinsic_charge_e": -0.3}, {"ligand": "cod", "count": 1, "binds": "by 4 of its 4 possible donor atoms", "distances_Å": {"Ir–C": [2.034, 2.036, 2.142, 2.17]}, "sum_of_those_bonds'_orders": 2.44, "ligand's_intrinsic_charge_e": -0.18}], "angles_degrees": {"H–Ir–cod": [136]}, "centre's_charge_e": {"intrinsic": 0.48, "Bader": 0.39}, "dipole_moment_D": 1.94, "highest_filled_level_eV": -5.77, "orbital_gap_eV": 4.04, "zero_point_energy_kJ_per_mol": 500.0, "entropy_at_298_K_J_per_mol_K": 384, "strongest_harmonic_infrared_bands_[cm⁻¹,km/mol]": [[2064, 292], [3022, 75], [3067, 66], [3105, 50], [3128, 44]], "atoms_Å": "Ir 0.000 0.000 0.000; H -0.891 0.044 -1.364; C 0.561 1.829 2.297; C 0.890 2.667 1.054; C 0.480 1.966 -0.230; C 1.383 1.125 -0.980; C 2.792 0.808 -0.557; C 2.893 0.365 0.911; C 1.637 -0.329 1.386; C 0.589 0.345 2.030; H 1.239 2.091 3.118; H -0.444 2.082 2.640; H 1.957 2.898 1.015; H 0.377 3.627 1.121; H -0.281 2.487 -0.806; H 1.235 1.092 -2.056; H 3.149 0.000 -1.201; H 3.452 1.664 -0.748; H 3.098 1.224 1.553; H 3.746 -0.305 1.026; H 1.723 -1.399 1.566; H -0.053 -0.251 2.680"}}, {"species": "EtCpH", "name": "1-ethylcyclopentadiene", "formula": "C7H10", "smiles": "CCC1=CC=CC1", "spin": "singlet"}], "run_times": ["search over shapes, conformers and spins, with the learned potential OrbMol-v2, 4 runs (2 to 37 atoms): 10 to 334 s each on 4 vCPUs (AMD EPYC, Intel Xeon).", "PBE0-D3(BJ) relaxations and vibrations, in the DFT code (37 atoms): 965 s on 16 vCPUs (AMD EPYC).", "single points in four functionals, with PBE0's charges and bond orders, in the DFT code (37 atoms): 307 s on 16 vCPUs (AMD EPYC).", "PBE0-D3(BJ) relaxations and vibrations, in the DFT code (2 atoms): 3 s on 4 vCPUs (AMD EPYC).", "single points in four functionals, with PBE0's charges and bond orders, in the DFT code (2 atoms): 10 s on 4 vCPUs (AMD EPYC).", "PBE0-D3(BJ) relaxations and vibrations, in the DFT code, 2 runs (17 to 22 atoms): 26 to 439 s each on 8 vCPUs (AMD EPYC).", "single points in four functionals, with PBE0's charges and bond orders, in the DFT code, 2 runs (17 to 22 atoms): 40 to 618 s each on 8 vCPUs (AMD EPYC).", "PBE0 single points without and with spin–orbit coupling, in the DFT code (37 atoms): 27 s on 16 vCPUs (AMD EPYC).", "CCSD(T) in a triple-zeta basis, and MP2 in a quadruple-zeta one, in the DFT code, 2 runs (22 to 37 atoms): 25 to 173 s each on one H200.", "PBE0 single points without and with spin–orbit coupling, in the DFT code, 2 runs (2 to 17 atoms): 3 to 6 s each on 4 vCPUs (AMD EPYC).", "CCSD(T) in a triple-zeta basis, and MP2 in a quadruple-zeta one, in the DFT code (2 atoms): 3 s on 4 vCPUs (AMD EPYC).", "PBE0 single points without and with spin–orbit coupling, in the DFT code (22 atoms): 22 s on 8 vCPUs (AMD EPYC).", "CCSD(T) in a triple-zeta basis, and MP2 in a quadruple-zeta one, in the DFT code (17 atoms): 94 s on 16 vCPUs (AMD EPYC).", "search for the saddle point, with the learned potential OrbMol-v2 (39 atoms): 1,470 s on 4 vCPUs (AMD EPYC).", "PBE0-D3(BJ) saddle search and vibrations, in the DFT code (39 atoms): 3,517 s on 16 vCPUs (AMD EPYC).", "ωB97M-V saddle search, relaxations and vibrations, in the DFT code (39 atoms): 1,079 s on 32 vCPUs (AMD EPYC)."]}